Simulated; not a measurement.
{"formula": "LaPd3", "space_group": "Pm-3m", "property": "relaxed structure and ground state", "method": {"name": "r²SCAN0", "program": "dft", "in_general": "The crystal is relaxed with density functional theory in a plane-wave PAW code, using r²SCAN0, a hybrid of r²SCAN with a quarter of exact exchange, with spin. DFT starts from a learned potential's guess (PET-MAD or PET-OMat) where that lies near the starting structure, and from the starting structure too where the guess goes far. A few collinear magnetic orders are tried wherever a moment survives, and the relaxation keeps the starting symmetry unless such an order lowers it. All this is at 0 K, for perfectly ordered crystals, without zero-point energy, spin–orbit coupling, a Hubbard U or long-range dispersion forces. Here r²SCAN relaxes each crystal first and searches its magnetic orders. r²SCAN0 then relaxes it again on a coarser k-mesh, and its energy is corrected to the usual mesh by the change that r²SCAN shows between the two. In HSE06, where we tested it, that leaves an error of about 2 meV per atom in an insulator, and up to 20 in a metal. Where both functionals give a crystal no moments and a gap of over 0.15 eV, and r²SCAN shows that the coarser mesh displaces its structure, that is corrected in the same way."}, "notes": ["r²SCAN0 began from r²SCAN's result, and ran on a coarser k-mesh. Its energy is corrected to the usual mesh by the change that r²SCAN shows between the two, which in a metal leaves it uncertain by 5 to 20 meV per atom."], "values": {"volume_Å3_per_atom": 18.39, "density_g_per_cm3": 10.34, "formation_energy_eV_per_atom": -1.03, "band_gap_eV": 0.0, "magnetic_order": "none"}, "structure": {"cell": {"a": 4.19}, "sites": [["La", "1a", 0, 0, 0], ["Pd", "3c", 0, 0.5, 0.5]], "relaxed_in": "r²SCAN0", "starting_structure": "a measured one from the Crystallography Open Database", "before_relaxation": {"space_group": "Pm-3m", "cell": {"a": 4.228}, "sites": [["La", "1a", 0, 0, 0], ["Pd", "3c", 0, 0.5, 0.5]]}}, "measured": ["Measured at an unlisted temperature: a = 4.228 Å (Croft and Levine, Journal of Applied Physics 53, 2122, 1982; COD 1523422). The relaxed volume is 2.7% smaller."], "notes_on_the_results": {"notes": ["Relaxed LaPd₃: space group Pm-3m, 4 atoms in the primitive cell, 18.39 Å³ per atom, 10.34 g/cm³", "Neighbours: La has 12 Pd at 2.96 Å [cuboctahedron]. Pd has 4 La at 2.96 Å and 8 Pd at 2.96 Å [cuboctahedron].", "Formation energy: −1.030 eV per atom, from double hcp La (space group P6_3/mmc) and fcc Pd (space group Fm-3m, ferromagnetic in the lowest state that our search found in r²SCAN0, unlike the real metal).", "Magnetism: no moments. No lower state with moments came from a search in r²SCAN, or from a start with high spins in r²SCAN0.", "r²SCAN had relaxed the crystal to 18.54 Å³ per atom.", "Band gap (r²SCAN0): none, so it is a metal."]}, "run_times": {"this_calculation": ["r²SCAN single point, 6 runs (4 atoms): from 4 s (500 k-points, light settings) to 5 s (2,916 k-points) on 4 vCPUs (AMD EPYC), summing to 27 s.", "r²SCAN relaxation, 2 runs (4 atoms, 4 steps): 5 s (500 k-points) and 11 s (2,916 k-points) on 4 vCPUs (AMD EPYC).", "r²SCAN0 single point, 3 runs (4 atoms, 500 k-points): from 26 s to 62 s (spin-polarised) on 16 vCPUs, summing to 2.1 min.", "r²SCAN0 relaxation (4 atoms, 500 k-points, 4 steps): 96 s on 16 vCPUs (AMD EPYC).", "Together these used 63 vCPU-minutes."]}}